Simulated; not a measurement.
{"formula": "YZn3Sb3", "space_group": "P6_3/mmc", "property": "band gap", "method": {"name": "HSE06, without phonons or spin–orbit coupling, but for the values that name the coupling", "program": "dft", "known_error": "In our tests on 27 semiconductors to which it gave under 1 eV, HSE06 missed the measured gap by 0.2 eV on average."}, "notes": ["HSE06's band edges were sought on its k-mesh, at points where the ground state's bands lie at or near their edges, and where its own levels pointed to a narrower gap. So a place that symmetry doesn't fix is usually taken from those bands, and is only rough.", "The change that spin–orbit coupling makes to the gap is from HSE06 made self-consistent with it.", "In our tests on 16 gaps under 4 eV, HSE06 with the coupling was 0.2 eV narrower than measured on average, and it can be 1 eV narrower in an ionic crystal.", "Coordinates of k are in the reciprocal axes of the conventional cell."], "caution": "Some of these results are doubtful; see the notes after them.", "structure": {"cell": {"a": 4.398, "c": 21.589}, "sites": [["Y", "2a", 0, 0, 0], ["Zn", "2c", "1/3", "2/3", 0.25], ["Zn", "4f", "1/3", "2/3", 0.6262], ["Sb", "2d", "1/3", "2/3", 0.75], ["Sb", "4f", "1/3", "2/3", 0.0848]], "relaxed_in": "r²SCAN+rVV10", "starting_structure": "a guess, made by putting other elements into another crystal's structure, and relaxing or resizing it with learned potentials"}, "values": {"band_gap_eV": 0.26, "gap_type": "indirect", "valence_top_at": "near k = (0.06, 0, 0)", "conduction_bottom_at": "M", "least_direct_gap_eV": 0.73, "least_direct_gap_at": "Γ", "band_gap_with_spin_orbit_eV": 0.0}, "ground_state": {"method": "r²SCAN+rVV10", "program": "dft", "energy_above_hull_meV_per_atom": 45, "band_gap_eV": 0.06, "band_gap_with_spin_orbit_eV": 0.0, "magnetic_order": "none"}, "notes_on_the_results": {"notes": ["With the coupling, any gap is under 0.05 eV.", "The remaining notes are on the crystal's structure and ground state.", "Spin–orbit coupling takes the ground state's density of states at the Fermi level from 0.00 to 0.06 per eV per atom."]}, "run_times": {"this_property": ["HSE06 single point (14 atoms, 72 k-points): 41 s on 16 vCPUs (Intel Xeon).", "HSE06 single point with band energies, 3 runs (14 atoms, bands at 3 k-points): from 27 s (25 k-points) to 78 s (72 k-points) on 16 vCPUs (Intel Xeon), summing to 2.8 min.", "HSE06+SOC single point with band energies (14 atoms, 25 k-points, bands at 2 k-points): 3.5 min on 16 vCPUs (Intel Xeon).", "Together these used 1.9 vCPU-hours."]}}